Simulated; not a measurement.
{"formula": "ErSi", "space_group": "Cmcm", "property": "orbital make-up of the electronic states", "method": {"name": "r²SCAN, with Löwdin's projections of the states", "program": "our DFT code", "known_error": "In our tests on 61 crystals, our DFT code and VASP agreed within 0.05 eV on a centre and 1 point on a share nine times in ten, but another choice of orbitals often changes a share by 10 to 60% of itself, and typically moves a centre by 0.1 eV, or by 0.3 for an early metal's d and 0.7 for a metal's p."}, "notes": ["Our DFT code projects the states on free atoms' orbitals, made orthogonal by Löwdin's method, and our own script averages over energy, so counts and shares are approximate.", "A shell's centre is the mean energy of the middle 80% of its filled states, over all its element's atoms, and its marks are the means around their 10% and 90% points. Its count includes its share of the bonds, so a formally empty shell has one too.", "Energies are from the Fermi level, and states are counted down to −17 eV. A shell may have gaps between its marks, so its centre is a mean and needn't be a level. Weight in a distant band can pull a mark far out, and the centre too.", "Densities of states are of both spins, and are converged to about 5%, except beside narrow peaks and in dips. Those at the Fermi level are averaged over about 0.1 eV, so beside a steep edge they take in its tail.", "The rest of the states lies in shells that aren't named, such as most elements' outer s, or in no orbital, as between the atoms. Most metals' empty p shells aren't projected on, so their neighbours' counts and shares take in part of that weight.", "The d shell of Er is wide enough to take in part of the neighbours' states, so its weight in the filled states and at the Fermi level can be too high.", "The remaining notes are on the crystal's structure and ground state.", "Er is calculated as trivalent, with its 4f electrons held in the core, so their moment and levels are left out. Its PAW file is pslibrary's, regenerated with an added f projector that was set by agreement with VASP."], "values": {"filled_shells": {"Er 5d": {"electrons_per_atom": 2.2, "centre_eV": -2.3, "lower_mark_eV": -7.2, "upper_mark_eV": -0.3}, "Si 3p": {"electrons_per_atom": 2.9, "centre_eV": -3.16, "lower_mark_eV": -6.7, "upper_mark_eV": -1.4}}, "states_at_the_fermi_level_per_eV_per_atom": 0.45, "mean_states_per_eV_per_atom_in_ranges_from_the_fermi_level": {"−1.5 to 0 eV": 0.43, "−0.3 to 0 eV": 0.47, "0 to 0.3 eV": 0.45, "0 to 1.5 eV": 0.41}, "shares_at_the_fermi_level_percent": {"Er 5d": 75, "Si 3p": 17, "the rest": 8}, "states_at_the_fermi_level_per_eV_per_atom_of_its_element": {"Er 5d": 0.68, "Si 3p": 0.15}}, "structure": {"cell": {"a": 4.221, "b": 10.402, "c": 3.795}, "sites": [["Er", "4c", 0, 0.1403, 0.25], ["Si", "4c", 0, 0.423, 0.25]], "relaxed_in": "r²SCAN", "starting_structure": "a measured one from the Crystallography Open Database"}, "ground_state": {"method": "r²SCAN", "program": "our DFT code", "energy_above_hull_meV_per_atom": 0, "magnetic_order_without_4f_moments": "none"}, "notes_on_the_results": {"notes": ["Within 1.5 eV of the Fermi level the density of states, per eV and atom and averaged over about 0.1 eV, is highest (0.54) at −0.50 eV. Within 1.5 eV of the Fermi level it is lowest (0.22) at the lower end of that range."]}, "run_times": {"this_property": ["Our DFT code, r²SCAN single point with density of states (4 atoms, 9×9×9 k-mesh, 17×17×17 k-mesh for the density of states): 10 s on 16 vCPUs (AMD EPYC)."]}}